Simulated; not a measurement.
{"formula": "BaVS3", "space_group": "Cc", "property": "lattice thermal conductivity", "of": {"temperature_K": 300}, "method": {"name": "the phonons' Boltzmann equation with three-phonon, four-phonon and isotope scattering but none by spins, and wave-like tunnelling between branches, on forces from r²SCAN", "program": "The DFT code, phono3py 4.13 and FourPhonon 1.3, with our own scripts for the force constants", "known_error": "In our test of r²SCAN near 300 K on 44 crystals that are bonded in three dimensions, it lay typically 13% above single crystals' measured values and 50% above polycrystals', and one in ten was off by a factor of 2. None of those was a metal or a magnet, or held hydrogen."}, "notes": ["The crystal is taken as perfectly ordered, and any mixing of its elements on one kind of site, as in a solid solution, would usually lower the conductivity, and greatly if their masses differ widely.", "The conductivity is a mean over directions, for the perfect lattice as it is at 0 K, whether or not that survives to this temperature.", "The force constants were fitted to the forces in 70 randomly displaced supercells, with Born charges found by perturbation theory with PBEsol+U, on the crystal as relaxed in that, with a U of 2.4 eV on V.", "The strongest bonds set the cubic forces' share, which says little of a loosely held atom.", "The carriers' medians are weighted by the heat that each mode carries, and that of the free path needn't be the product of the other two. These medians follow whichever modes still carry the heat, so more scattering can raise them.", "The carriers' speed along a direction is only its part that way, and the figures that name no direction are of the mean.", "Branches are counted from the lowest at each wavevector.", "The phonons' mesh has 990 wavevectors, and a listed mode's share of the heat is that of all its equivalent wavevectors together. The modes nearest Γ also stand for the longer waves that the mesh misses, so their shares, and those of the lowest frequencies, depend on the mesh.", "Tunnelling between branches is in the conductivity, and is left out of the shares of the heat and of the medians.", "An element's sites are numbered in the order in which the structure lists them.", "The heat capacity and the diffusivity too are the vibrations' alone.", "Wavevectors q are in the reciprocal axes of the conventional cell.", "The remaining notes are on the crystal's structure and ground state.", "r²SCAN can choose the wrong magnetic order, or give one to a crystal that really has none."], "caution": "The crystal's structure or ground state is in some doubt; see the notes after the results.", "values": {"conductivity_W_per_m_K": 1.2, "conductivity_by_axis_W_per_m_K": {"a": 0.86, "b": 0.83, "c": 1.8}, "isotopically_pure_conductivity_W_per_m_K": 1.2, "conductivity_in_100_nm_grains_W_per_m_K": 0.98, "conductivity_by_axis_within_one_100_nm_grain_W_per_m_K": {"a": 0.68, "b": 0.69, "c": 1.6}, "frequency_below_which_heat_is_carried_in_100_nm_grains_cm-1": {"50%": 52, "90%": 275}, "percent_of_heat_by_the_lowest_three_branches_in_100_nm_grains": 51, "lattice_thermal_diffusivity_mm2_per_s": 0.74, "isochoric_heat_capacity_MJ_per_m3_K": 1.58, "heat_carriers": {"median_free_path_nm": 8.3, "median_speed_km_per_s": 1.9, "median_lifetime_ps": 4.4, "percent_of_heat_capacity_that_carries_half_the_heat": 1.5}, "heat_carriers_along_the_best_direction": {"median_speed_km_per_s": 1.5, "median_lifetime_ps": 2.1, "percent_of_heat_capacity_that_carries_half_the_heat": 2.6}, "heat_carriers_along_the_worst_direction": {"median_speed_km_per_s": 1.4, "median_lifetime_ps": 6.7, "percent_of_heat_capacity_that_carries_half_the_heat": 0.37}, "frequency_below_which_heat_is_carried_cm-1": {"50%": 40, "90%": 255}, "percent_of_heat_by_frequency_cm-1": {"0 to 50": 58, "50 to 100": 13, "100 to 150": 6, "150 to 200": 9, "200 to 250": 4, "250 to 300": 3, "300 to 350": 3, "over 350": 4}, "percent_of_heat_by_branch": {"1": 22, "2": 20, "3": 17, "4": 2, "5": 2, "6": 3, "7 to 30": 34}, "modes_that_carry_the_most_heat": [{"branch": 3, "at": "q = (0, 0, 1/11)", "equivalent_wavevectors": 2, "frequency_cm-1": 25, "speed_km_per_s": 4.6, "lifetime_ps": 19, "percent_of_heat": 2.4}, {"branch": 3, "at": "q = (1/9, 0, 0)", "equivalent_wavevectors": 2, "frequency_cm-1": 22, "speed_km_per_s": 3.9, "lifetime_ps": 22, "percent_of_heat": 2.1}, {"branch": 1, "at": "q = (1/9, 0, 0)", "equivalent_wavevectors": 2, "frequency_cm-1": 11, "speed_km_per_s": 2.6, "lifetime_ps": 42, "percent_of_heat": 1.7}, {"branch": 2, "at": "q = (1/9, 0, 0)", "equivalent_wavevectors": 2, "frequency_cm-1": 14, "speed_km_per_s": 2.4, "lifetime_ps": 44, "percent_of_heat": 1.6}, {"branch": 3, "at": "q = (1/9, 1/5, 0)", "equivalent_wavevectors": 4, "frequency_cm-1": 32, "speed_km_per_s": 3.7, "lifetime_ps": 11, "percent_of_heat": 1.6}, {"branch": 3, "at": "q = (0, 1/5, 1/11)", "equivalent_wavevectors": 4, "frequency_cm-1": 31, "speed_km_per_s": 3.9, "lifetime_ps": 9.1, "percent_of_heat": 1.5}, {"branch": 1, "at": "q = (0, 1/5, 1/11)", "equivalent_wavevectors": 4, "frequency_cm-1": 15, "speed_km_per_s": 2.2, "lifetime_ps": 28, "percent_of_heat": 1.5}, {"branch": 1, "at": "q = (0, 0, 1/11)", "equivalent_wavevectors": 2, "frequency_cm-1": 9, "speed_km_per_s": 1.8, "lifetime_ps": 77, "percent_of_heat": 1.5}], "heat_capacity_weighted_anharmonic_linewidth_percent_of_frequency": 3.1, "cubic_forces_at_classical_thermal_displacements_percent_of_harmonic": 19, "four_phonon_percent_of_heat_carrying_phonons_scattering": 10, "tunnelling_percent_of_conductivity": 11}, "structure": {"cell": {"a": 6.882, "b": 11.819, "c": 5.922, "beta": 99.84}, "sites": [["Ba", "4a", 0, 0.1703, 0], ["V", "4a", 0.0161, 0.457, 0.6855], ["S", "4a", 0.017, 0.2975, 0.5146], ["S", "4a", 0.2461, 0.4381, 0.0302], ["S", "4a", 0.2834, 0.0593, 0.4337]], "relaxed_in": "r²SCAN", "starting_structure": "a calculated one from the Materials Project"}, "ground_state": {"method": "r²SCAN", "program": "dft", "energy_above_hull_meV_per_atom": 6, "magnetic_order": "ferromagnetic"}, "notes_on_the_results": {"notes": ["The forces are those of the ferromagnetic state that was calculated, at 0 K. Its spins then have less symmetry than the crystal, so the fit averages the force constants over their domains, and misses the harmonic forces by 1.0%. Heat that the spins carry is left out, and so is their scattering of phonons. That scattering would lower the lattice's part, above all where the spins are disordered. In our test at 300 K, MnF₂, MnO and MnTe, and NiO and Fe₂O₃ with a U, came out at 0.7 to 1.4 times their measured conductivities, but Cr₂O₃ at 3.4 times.", "The conductivity would be 11% higher without four-phonon scattering, and unchanged in the relaxation-time approximation.", "Our own correction for the longest sound waves, which phono3py's mesh samples poorly, gives 10% of the conductivity.", "The grains' walls are taken to scatter every phonon. The conductivity in grains includes 0.13 W/(m K) of tunnelling, which was calculated again with the walls' scattering added to the modes' widths. The values by axis within one grain include tunnelling.", "Tunnelling isn't calculated again for the mean values without four-phonon scattering and with one isotope of each element, but is held at 0.13 W/(m K).", "By the fitted force constants, the lowest optical mode at Γ is 50 cm⁻¹, with 76% of its kinetic energy on Ba and 21% on S (15% on S1); and the lowest mode of the waves that double the cell, at q = (1/2, 1/2, 0), is 38 cm⁻¹, with 47% of its kinetic energy on Ba, 35% on S (14% on S3 and 13% on S1) and 18% on V. Under 40 cm⁻¹ the fit can be off by tens of cm⁻¹, and can hide a weak instability. A mode can be low because its atoms are heavy, so these shares needn't show which atom is held most loosely.", "A separate calculation of its harmonic spectrum, by frozen waves, found no imaginary mode at its own wavevectors.", "The remaining notes are on the crystal's structure and ground state.", "The crystal's relaxation began in space group C222_1 with 10 atoms in the primitive cell, and didn't keep that symmetry.", "Without a U, the gap in r²SCAN of a compound with moments on an open d shell can be several times too narrow."]}, "run_times": {"this_property": ["Drawing of randomly displaced supercells: 2 s on 4 vCPUs (Intel Xeon).", "r²SCAN single point, 74 runs (spin-polarised): from 17 s (60 atoms, 4 k-points) to 89 s (100 atoms, 2×2×2 k-mesh) on 16 vCPUs (AMD EPYC), summing to 53 min.", "PBEsol+U single point, 4 runs (20 atoms, spin-polarised): from 15 s (12 k-points, light settings) to 42 s (24 k-points) on 4 vCPUs (AMD EPYC), summing to 1.8 min.", "PBEsol+U single point, 2 runs (spin-polarised): 20 s (10 atoms, 210 k-points) and 40 s (20 atoms, 96 k-points) on 16 vCPUs (AMD EPYC).", "PBEsol+U search for the lowest filling of the orbitals, 2 runs (20 atoms, spin-polarised, light settings): 27 s (12 k-points) and 53 s (8 k-points) on 4 vCPUs (AMD EPYC).", "PBEsol+U relaxation, 2 runs (20 atoms, spin-polarised): 41 s (60 k-points, 3 steps) and 43 s (24 k-points, 11 steps) on 16 vCPUs (AMD EPYC).", "PBEsol+U single point with band energies, 2 runs (10 atoms, 210 k-points, spin-polarised): 22 s (bands at 24 k-points) and 42 s (bands at 315 k-points) on 16 vCPUs (AMD EPYC).", "PBEsol+U DFPT permittivity and Born charges with their ground state (10 atoms, 210 k-points, further k-points of its own for the field's response, spin-polarised): 4.3 min on 16 vCPUs (AMD EPYC).", "phono3py and FourPhonon, phonon Boltzmann transport with three-phonon scattering and randomly sampled four-phonon processes, after a fit of force constants to given forces (10 atoms, 990 three-phonon q-points): 5.8 min on 16 vCPUs (AMD EPYC).", "Together these used 18 vCPU-hours."]}}